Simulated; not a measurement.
{"series": "Core levels of the products of the adsorption of the halogens on Ru(0001), with a quarter layer of O in hcp hollows (2×2)", "what_changes": "the halogen", "about": "These values are gathered from the members' own records, and the series may have further members that aren't given here. A pair of members is compared in the methods that have both. The methods disagree on it if two put it in opposite orders, each by more than any stated margin, and it's otherwise too close to tell if one is within that margin. Signs are counted likewise. A percentage is null where the mean size is within the margin. Agreement between methods doesn't show that they're right.", "quantities": [{"quantity": "shift of the named atom's line from the free molecule's, in eV", "methods_and_checks": ["Plane-wave PAW DFT in VASP 6.6.1, as the difference of total energies with and without a core hole, corrected on a surface for the hole's periodic images. Each functional takes the same structure, which r²SCAN+rVV10 in our DFT code relaxed, mostly from a learned potential's proposal. Each element's binding energies are tied to one measured line, so the functionals' agreement on their size shows little, and it's their changes between members that test them. The runs have a frozen core, and on our test molecules r²SCAN's 2p shifts of Al, Si, P and S were on average 6 to 7% larger than all-electron PySCF's, by up to 0.6 eV, and some metals' were off by as large a share or more. A small shift whose initial- and final-state parts nearly cancel can be off by a larger one. A member with unlike atoms of an element gives the sort that its note names. Unless the quantity names an element, that atom can be of another element from one member to the next, as the one that binds comes first. Outside metals each face has its own zero, its vacuum level, so a change of binding energy between faces includes that of their potentials, and spectra wouldn't show it as it stands. Members can differ in their site and coverage, and their own records have the known errors."], "members": [{"member": "F2", "note": "1s of F, bonded to Ru of the surface; counted from free F2's F bonded to F; its sort is unchecked against measurements", "r²SCAN": -9.57, "RPBE": -9.57, "PBEsol": -9.39}, {"member": "Cl2", "note": "2p3/2 of Cl, bonded to 3 Ru of the surface; counted from free Cl2's Cl bonded to Cl", "r²SCAN": -4.21, "RPBE": -4.22, "PBEsol": -3.95}, {"member": "Br2", "note": "3d5/2 of Br, bonded to 3 Ru of the surface; counted from free Br2's Br bonded to Br", "r²SCAN": -3.37, "RPBE": -3.35, "PBEsol": -3.12}], "agreement": {"margin": 0.1, "all methods": {"on_each_member's_sign": {"agree": 3, "disagree": 0}, "on_each_pair's_order": {"agree": 3, "disagree": 0}}, "RPBE against r²SCAN": {"on_each_member's_sign": {"agree": 3, "disagree": 0}, "on_each_pair's_order": {"agree": 3, "disagree": 0}, "mean_difference": 0.00333, "mean_absolute_difference_as_percent_of_the_mean_size": 0.2, "mean_absolute_difference_in_changes_between_members_as_percent_of_their_mean_size": 0.5}, "PBEsol against r²SCAN": {"on_each_member's_sign": {"agree": 3, "disagree": 0}, "on_each_pair's_order": {"agree": 3, "disagree": 0}, "mean_difference": 0.23, "mean_absolute_difference_as_percent_of_the_mean_size": 4.0, "mean_absolute_difference_in_changes_between_members_as_percent_of_their_mean_size": 1.3}}}, {"quantity": "shift from the substrate's own line, of a surface atom that the species has changed, in eV", "methods_and_checks": ["Plane-wave PAW DFT in VASP 6.6.1, as the difference of total energies with and without a core hole, corrected on a surface for the hole's periodic images. Each functional takes the same structure, which r²SCAN+rVV10 in our DFT code relaxed, mostly from a learned potential's proposal. Each element's binding energies are tied to one measured line, so the functionals' agreement on their size shows little, and it's their changes between members that test them. The runs have a frozen core, and on our test molecules r²SCAN's 2p shifts of Al, Si, P and S were on average 6 to 7% larger than all-electron PySCF's, by up to 0.6 eV, and some metals' were off by as large a share or more. A small shift whose initial- and final-state parts nearly cancel can be off by a larger one. A member with unlike atoms of an element gives the sort that its note names. Unless the quantity names an element, that atom can be of another element from one member to the next, as the one that binds comes first. Outside metals each face has its own zero, its vacuum level, so a change of binding energy between faces includes that of their potentials, and spectra wouldn't show it as it stands. Members can differ in their site and coverage, and their own records have the known errors."], "members": [{"member": "F2", "note": "3d5/2 of surface Ru bonded to 9 Ru, and to F of the species; its sort is unchecked against measurements", "r²SCAN": 0.05, "RPBE": 0.06, "PBEsol": 0.09}, {"member": "Cl2", "note": "3d5/2 of surface Ru bonded to 9 Ru, and to Cl of the species", "r²SCAN": -0.45, "RPBE": -0.41, "PBEsol": -0.39}, {"member": "Br2", "note": "3d5/2 of surface Ru bonded to 9 Ru, and to Br of the species", "r²SCAN": -0.46, "RPBE": -0.42, "PBEsol": -0.4}], "agreement": {"margin": 0.1, "all methods": {"on_each_member's_sign": {"agree": 2, "disagree": 0, "too_close_to_tell": 1}, "on_each_pair's_order": {"agree": 2, "disagree": 0, "too_close_to_tell": 1}}, "RPBE against r²SCAN": {"on_each_member's_sign": {"agree": 2, "disagree": 0, "too_close_to_tell": 1}, "on_each_pair's_order": {"agree": 2, "disagree": 0, "too_close_to_tell": 1}, "mean_difference": 0.03, "mean_absolute_difference_as_percent_of_the_mean_size": 9.4, "mean_absolute_difference_in_changes_between_members_as_percent_of_their_mean_size": 5.9}, "PBEsol against r²SCAN": {"on_each_member's_sign": {"agree": 2, "disagree": 0, "too_close_to_tell": 1}, "on_each_pair's_order": {"agree": 2, "disagree": 0, "too_close_to_tell": 1}, "mean_difference": 0.0533, "mean_absolute_difference_as_percent_of_the_mean_size": 16.7, "mean_absolute_difference_in_changes_between_members_as_percent_of_their_mean_size": 3.9}}}]}